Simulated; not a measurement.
{"series": "OH on the dangling bonds in a stack of SiO₂ on relaxed Si₀.₇₅Ge₀.₂₅(001)", "what_changes": "the site", "about": "These values are gathered from the members' own records, and the series may have further members that aren't given here. A pair of members is compared in the methods that have both. The methods disagree on it if two put it in opposite orders, each by more than any stated margin, and it's otherwise too close to tell if one is within that margin. Signs are counted likewise. A percentage is null where the mean size is within the margin. Agreement between methods doesn't show that they're right.", "quantities": [{"quantity": "the binding energy against the free atoms or radicals, in eV, with the Fermi level at mid-gap in Si₀.₇₅Ge₀.₂₅", "methods_and_checks": ["Plane-wave PAW DFT, with waves that fade out about a cutoff of 510 eV and end at 561, the one k-point (¼, ¼, ¼) and 0.01 eV of Gaussian smearing. The meta-GGA r²SCAN and the screened hybrid HSE06 each relaxed all the atoms, at a fixed lattice. The learned potential PET-MAD proposed the forms. Each defect is in its lowest held charge, and a group such as OH is whole unless a note says otherwise. A layer's band edges are calculated apart, in the same functional on a k-mesh, and lined up by the potential at its inner atoms. They are the bulk material's, and lack a thin layer's confinement, though a monolayer's are those of the lone sheet. A crystal's have r²SCAN's shift from spin–orbit coupling, which nothing else has, and a glass's lie in the tails of its bands. Against 10 measured activation energies of H₂'s reaction with dangling bonds and of the H's loss, with zero-point terms, HSE06 was 0.35 eV off on average (16% of their size). That missed our marks, but beat predicting no change between like cases. The others' mean misses were: HISS 0.36 eV (17%), r²SCAN 0.39 eV (18%). At the Si and Ge of a channel, its barriers counted from H₂ in the gas were on average 0.33 eV too low (21%), and its energies to free an H atom 0.48 eV too high (18%). Some of the measured barriers count from H₂ dissolved in the oxide, which could move that first error by 0.1 eV (6%) either way. Those are all in Si, SiGe, SiC or SiO₂, and no other material's, passivant's or step's energy was checked. r²SCAN's anharmonic X–H stretches were on average 2.6% from 12 measured ones, some of them on free surfaces. That failed our check, as it did no better between like cases than predicting no change. Against 10 measured levels of dangling bonds at Si and SiC under SiO₂, HSE06 was 0.58 eV off on average (28% of the gap). That failed our check, as it did no better between like cases than predicting no change. On Si its +1/0 levels were on average 0.31 eV too low (28%), and its 0/−1 levels 0.13 eV too high (12%). On SiC those of a C adatom over a second-layer C, which may not be the measured centre, were 2.01 eV too high (62%). Against 46 measured levels of main-group defects in bulk crystals, placed in the middle of such stacks' channels, HSE06 gave a value for 43, and was 0.13 eV off on average (7% of the gap). That missed our marks, but beat predicting no change between like cases. Against 24 measured levels of transition metals placed likewise, HSE06 was 0.18 eV off on average (13% of the gap). That passed our check. Against 9 measured levels in insulators, which are less surely assigned, HSE06 gave a value for 7, and was 0.54 eV off on average (8% of the insulator's calculated gap), mostly too low. That missed our marks, but beat predicting no change between like cases. Against 36 measured valence offsets at insulators, HSE06 was 0.73 eV off on average (36% of their size), mostly too low. That missed our marks, but beat predicting no change between like cases. HSE06's isotropic hyperfine couplings were a median of 22% from 9 measured ones. That missed our marks, but beat predicting no change between like cases. On SiO₂ on relaxed Si₀.₇₅Ge₀.₂₅(001): The alloy's order has two planes of pure Si and two of half Ge in turn, which a trend with depth will follow."], "members": [{"member": "a dangling bond on Ge, backed by three Si, at H109, 0.6 Å into the Si₀.₇₅Ge₀.₂₅ from interface 2, relaxed Si₀.₇₅Ge₀.₂₅(001) under SiO₂", "note": "At mid-gap HSE06 has the charge −1 when bare, and 0 with the passivant. The stack was built round an H atom at this site, so a larger passivant may have less room than one that was there as the insulator grew. In HSE06's charge −1 the passivant has left the defect's own atoms, and bonds to Si4. In HSE06's charge −2 the passivant has left the defect's own atoms, and bonds to Si4. With the passivant: In HSE06's charge −1 and −2 every held start rebonded, so that the defect left the site at which it was made, or spread into the glass. A level to a charge that stayed includes that rearrangement, which needn't be undone when the carrier returns. With the passivant: In HSE06's charge −1 and −2 the defect's rebonding has left Ge5 short of a bond, about 5 Å away and 0.5 Å into the Si₀.₇₅Ge₀.₂₅ from interface 2, relaxed Si₀.₇₅Ge₀.₂₅(001) under SiO₂. A carrier on such an atom counts as staying at the defect, but the place given and the model of the images don't follow it there. ", "HSE06": 3.45, "HISS": 3.7, "r²SCAN": 3.48}, {"member": "a dangling bond on Ge, backed by two Si and one Ge, at H106, 0.9 Å into the Si₀.₇₅Ge₀.₂₅ from interface 1, relaxed Si₀.₇₅Ge₀.₂₅(001) under SiO₂", "note": "At mid-gap HSE06 has the charge −1 when bare, and 0 with the passivant. The stack was built round an H atom at this site, so a larger passivant may have less room than one that was there as the insulator grew. In HSE06 the passivant isn't only a cap, as it also bonds to other atoms: in charge +2 and +1, Si97. Such a charge's energies aren't those of one bond. Bare: In r²SCAN the search found a lower electronic state for charge +1, whose energy is given without a relaxation of its own. With the passivant: In r²SCAN the search found a lower electronic state for charge +2, whose energy is given without a relaxation of its own. With the passivant: In HSE06's charge +2 and +1 the defect's rebonding has left Ge100 short of a bond, about 5 Å away and 1.3 Å into the Si₀.₇₅Ge₀.₂₅ from interface 1, relaxed Si₀.₇₅Ge₀.₂₅(001) under SiO₂. In charge +1 an unpaired electron is centred there. A carrier on such an atom counts as staying at the defect, but the place given and the model of the images don't follow it there. ", "HSE06": 3.84, "HISS": 3.93, "r²SCAN": 3.91}], "agreement": {"margin": 0.05, "all methods": {"on_each_member's_sign": {"agree": 2, "disagree": 0}, "on_each_pair's_order": {"agree": 1, "disagree": 0}}, "HISS against HSE06": {"on_each_member's_sign": {"agree": 2, "disagree": 0}, "on_each_pair's_order": {"agree": 1, "disagree": 0}, "mean_difference": 0.17, "mean_absolute_difference_as_percent_of_the_mean_size": 4.7, "mean_absolute_difference_in_changes_between_members_as_percent_of_their_mean_size": 41.0}, "r²SCAN against HSE06": {"on_each_member's_sign": {"agree": 2, "disagree": 0}, "on_each_pair's_order": {"agree": 1, "disagree": 0}, "mean_difference": 0.05, "mean_absolute_difference_as_percent_of_the_mean_size": 1.4, "mean_absolute_difference_in_changes_between_members_as_percent_of_their_mean_size": 10.3}}}, {"quantity": "the energy that passivation takes up, in eV, with atoms exchanged with their elements and the Fermi level at mid-gap in Si₀.₇₅Ge₀.₂₅", "methods_and_checks": ["Plane-wave PAW DFT, with waves that fade out about a cutoff of 510 eV and end at 561, the one k-point (¼, ¼, ¼) and 0.01 eV of Gaussian smearing. The meta-GGA r²SCAN and the screened hybrid HSE06 each relaxed all the atoms, at a fixed lattice. The learned potential PET-MAD proposed the forms. Each defect is in its lowest held charge, and a group such as OH is whole unless a note says otherwise. A layer's band edges are calculated apart, in the same functional on a k-mesh, and lined up by the potential at its inner atoms. They are the bulk material's, and lack a thin layer's confinement, though a monolayer's are those of the lone sheet. A crystal's have r²SCAN's shift from spin–orbit coupling, which nothing else has, and a glass's lie in the tails of its bands. Against 10 measured activation energies of H₂'s reaction with dangling bonds and of the H's loss, with zero-point terms, HSE06 was 0.35 eV off on average (16% of their size). That missed our marks, but beat predicting no change between like cases. The others' mean misses were: HISS 0.36 eV (17%), r²SCAN 0.39 eV (18%). At the Si and Ge of a channel, its barriers counted from H₂ in the gas were on average 0.33 eV too low (21%), and its energies to free an H atom 0.48 eV too high (18%). Some of the measured barriers count from H₂ dissolved in the oxide, which could move that first error by 0.1 eV (6%) either way. Those are all in Si, SiGe, SiC or SiO₂, and no other material's, passivant's or step's energy was checked. r²SCAN's anharmonic X–H stretches were on average 2.6% from 12 measured ones, some of them on free surfaces. That failed our check, as it did no better between like cases than predicting no change. Against 10 measured levels of dangling bonds at Si and SiC under SiO₂, HSE06 was 0.58 eV off on average (28% of the gap). That failed our check, as it did no better between like cases than predicting no change. On Si its +1/0 levels were on average 0.31 eV too low (28%), and its 0/−1 levels 0.13 eV too high (12%). On SiC those of a C adatom over a second-layer C, which may not be the measured centre, were 2.01 eV too high (62%). Against 46 measured levels of main-group defects in bulk crystals, placed in the middle of such stacks' channels, HSE06 gave a value for 43, and was 0.13 eV off on average (7% of the gap). That missed our marks, but beat predicting no change between like cases. Against 24 measured levels of transition metals placed likewise, HSE06 was 0.18 eV off on average (13% of the gap). That passed our check. Against 9 measured levels in insulators, which are less surely assigned, HSE06 gave a value for 7, and was 0.54 eV off on average (8% of the insulator's calculated gap), mostly too low. That missed our marks, but beat predicting no change between like cases. Against 36 measured valence offsets at insulators, HSE06 was 0.73 eV off on average (36% of their size), mostly too low. That missed our marks, but beat predicting no change between like cases. HSE06's isotropic hyperfine couplings were a median of 22% from 9 measured ones. That missed our marks, but beat predicting no change between like cases. On SiO₂ on relaxed Si₀.₇₅Ge₀.₂₅(001): The alloy's order has two planes of pure Si and two of half Ge in turn, which a trend with depth will follow."], "members": [{"member": "a dangling bond on Ge, backed by three Si, at H109, 0.6 Å into the Si₀.₇₅Ge₀.₂₅ from interface 2, relaxed Si₀.₇₅Ge₀.₂₅(001) under SiO₂", "note": "At mid-gap HSE06 has the charge −1 when bare, and 0 with the passivant. The stack was built round an H atom at this site, so a larger passivant may have less room than one that was there as the insulator grew. In HSE06's charge −1 the passivant has left the defect's own atoms, and bonds to Si4. In HSE06's charge −2 the passivant has left the defect's own atoms, and bonds to Si4. With the passivant: In HSE06's charge −1 and −2 every held start rebonded, so that the defect left the site at which it was made, or spread into the glass. A level to a charge that stayed includes that rearrangement, which needn't be undone when the carrier returns. With the passivant: In HSE06's charge −1 and −2 the defect's rebonding has left Ge5 short of a bond, about 5 Å away and 0.5 Å into the Si₀.₇₅Ge₀.₂₅ from interface 2, relaxed Si₀.₇₅Ge₀.₂₅(001) under SiO₂. A carrier on such an atom counts as staying at the defect, but the place given and the model of the images don't follow it there. ", "HSE06": -3.06, "HISS": -3.48, "r²SCAN": -3.03}, {"member": "a dangling bond on Ge, backed by two Si and one Ge, at H106, 0.9 Å into the Si₀.₇₅Ge₀.₂₅ from interface 1, relaxed Si₀.₇₅Ge₀.₂₅(001) under SiO₂", "note": "At mid-gap HSE06 has the charge −1 when bare, and 0 with the passivant. The stack was built round an H atom at this site, so a larger passivant may have less room than one that was there as the insulator grew. In HSE06 the passivant isn't only a cap, as it also bonds to other atoms: in charge +2 and +1, Si97. Such a charge's energies aren't those of one bond. Bare: In r²SCAN the search found a lower electronic state for charge +1, whose energy is given without a relaxation of its own. With the passivant: In r²SCAN the search found a lower electronic state for charge +2, whose energy is given without a relaxation of its own. With the passivant: In HSE06's charge +2 and +1 the defect's rebonding has left Ge100 short of a bond, about 5 Å away and 1.3 Å into the Si₀.₇₅Ge₀.₂₅ from interface 1, relaxed Si₀.₇₅Ge₀.₂₅(001) under SiO₂. In charge +1 an unpaired electron is centred there. A carrier on such an atom counts as staying at the defect, but the place given and the model of the images don't follow it there. ", "HSE06": -3.45, "HISS": -3.7, "r²SCAN": -3.46}], "agreement": {"margin": 0.05, "all methods": {"on_each_member's_sign": {"agree": 2, "disagree": 0}, "on_each_pair's_order": {"agree": 1, "disagree": 0}}, "HISS against HSE06": {"on_each_member's_sign": {"agree": 2, "disagree": 0}, "on_each_pair's_order": {"agree": 1, "disagree": 0}, "mean_difference": -0.335, "mean_absolute_difference_as_percent_of_the_mean_size": 10.3, "mean_absolute_difference_in_changes_between_members_as_percent_of_their_mean_size": 43.6}, "r²SCAN against HSE06": {"on_each_member's_sign": {"agree": 2, "disagree": 0}, "on_each_pair's_order": {"agree": 1, "disagree": 0}, "mean_difference": 0.01, "mean_absolute_difference_as_percent_of_the_mean_size": 0.6, "mean_absolute_difference_in_changes_between_members_as_percent_of_their_mean_size": 10.3}}}]}